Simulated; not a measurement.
{"formula": "C12H12NaO12Yb", "space_group": "C222_1", "property": "relaxed structure and formation energy", "method": {"name": "r²SCAN+rVV10", "program": "dft", "known_error": "On molecular and organic crystals with hydrogen in our tests, none with a Hubbard U, it put 14 formation energies 0.1 eV per atom below their measured enthalpies, and made volumes 5% too small, on average. Its competing phases and elements may have used any of our builds. Put on one zero, their energies agreed within 0.13 meV per atom in nine of ten, but about one magnetic run in fifty ended in another state."}, "notes": ["The values with spin–orbit coupling rest on a further run, with no atom moved and the spins started along c. All the others leave it out.", "The hull is built from a list of measured and predicted phases of these elements, in the same method. Most of those were relaxed by a learned potential and then loosely by DFT, which in a few left the potential's cell as it was.", "The formation energy leaves out zero-point energy, which matters with so much hydrogen.", "An organic compound can lie far above the hull and still keep, since its bonds change only over high barriers.", "The groups are judged by their atoms' distances, and leave out bonds to metals.", "A label such as H1 counts that element's sites, in the structure's order.", "Our list of phases has no other structure of this formula, so none was compared.", "r²SCAN binds trivalent Yb too weakly, by about 0.6 eV for each Yb atom beyond its usual error, and divalent YbCl₂ by 0.4, in our tests against measurement. It also puts Yb's filled 4f levels too high, which narrows the gap of a compound of divalent Yb or closes it.", "Beside the open 4f shell of trivalent Ce, Eu or Yb, the gap in r²SCAN+rVV10 usually opens at the 4f levels, and was 4 to 8 times too narrow in our tests on five oxides.", "r²SCAN+rVV10 can choose the wrong magnetic order, or give one to a crystal that really has none."], "caution": "Some of these results are doubtful; see the notes after them.", "values": {"formation_energy_eV_per_atom": -0.955, "energy_above_hull_meV_per_atom": 131, "cohesive_energy_eV_per_atom": 5.12, "band_gap_eV": 0.6, "gap_is_direct": true, "least_direct_gap_eV": 0.6, "density_g_per_cm3": 2.41, "volume_Å3_per_atom": 9.86, "magnetic_order": "ferromagnetic", "kind_of_order_is_decided_in_this_method": false, "net_moment_μB_per_formula_unit": 1.0, "formation_energy_with_spin_orbit_eV_per_atom": -0.958, "band_gap_with_spin_orbit_eV": 0.67, "covalent_groups_of_non_metals_per_formula_unit": {"H2O": 2, "C4H4O6": 1, "C8H4O4": 1}, "dimensions_of_bonding": 2, "is_polar": false, "nearest_neighbours_Å": {"H–O": 0.97, "H–C": 1.08, "C–O": 1.25, "C–C": 1.38, "Yb–O": 2.25, "Na–O": 2.31}, "neighbours": {"Na": "6 O (2 at 2.31, 2 at 2.33 and 2 at 2.48 Å)", "Yb": "8 O (2 at 2.25, 2 at 2.31 and 4 at 2.34 Å)", "H1": "1 O at 0.97 Å, facing 1 O at 2.03 Å (O–H···O 174°)", "H2": "1 O at 0.97 Å, facing 1 O at 1.84 Å (O–H···O 170°)", "H3": "1 O at 1.01 Å, facing 1 O at 1.60 Å (O–H···O 177°)", "H4, H5 and H6": "1 C at 1.08 to 1.09 Å", "C1, C4 and C6": "2 O at 1.25 to 1.27 Å (119 to 124° apart) and 1 C at 1.48 to 1.52 Å", "C2 and C3": "3 C at 1.40 to 1.49 Å", "C5": "1 H at 1.09 Å, 1 O at 1.42 Å and 2 C at 1.52 and 1.55 Å", "C7 and C8": "1 H at 1.08 Å and 2 C at 1.38 to 1.40 Å (C–C–C 120°)", "O1": "2 H at 0.97 Å (107° apart) and 1 Na at 2.31 Å", "O2": "1 C at 1.25 Å and 1 Yb at 2.31 Å", "O3": "1 H at 1.01 Å, 1 C at 1.42 Å and 1 Yb at 2.34 Å", "O4": "1 C at 1.27 Å", "O5 and O6": "1 C at 1.26 to 1.27 Å, 1 Na at 2.33 to 2.48 Å and 1 Yb at 2.25 to 2.34 Å"}, "shortest_distances_of_other_pairs_Å": {"Na–Yb": 3.74}, "lowest_mixture_of_other_formulas": [{"formula": "H2O", "space_group": "R-3", "share_of_atoms": 0.474, "formation_energy_eV_per_atom": -1.067, "structure_is_from": "the Materials Project"}, {"formula": "NaYb(CO3)2", "space_group": "R-3", "share_of_atoms": 0.263, "formation_energy_eV_per_atom": -2.208, "structure_is_from": "our own calculations"}, {"formula": "C", "share_of_atoms": 0.263}], "energy_above_that_mixture_meV_per_atom": 131}, "structure": {"cell": {"a": 6.755, "b": 30.194, "c": 7.349}, "sites": [["Na", "4b", 0, 0.1427, 0.25], ["Yb", "4b", 0, 0.6958, 0.25], ["H", "8c", 0.1218, 0.1038, 0.5969], ["H", "8c", 0.1071, 0.0984, 0.9133], ["H", "8c", 0.1089, 0.3498, 0.3881], ["H", "8c", 0.1834, 0.0523, 0.2367], ["H", "8c", 0.1836, 0.03, 0.7672], ["H", "8c", 0.2238, 0.292, 0.2306], ["C", "4b", 0, 0.4156, 0.25], ["C", "4b", 0, 0.465, 0.25], ["C", "4b", 0, 0.557, 0.25], ["C", "4b", 0, 0.6059, 0.25], ["C", "8c", 0.0913, 0.2868, 0.3133], ["C", "8c", 0.1102, 0.2432, 0.4138], ["C", "8c", 0.1792, 0.466, 0.7423], ["C", "8c", 0.1786, 0.4882, 0.2593], ["O", "8c", 0.0121, 0.1007, 0.5131], ["O", "8c", 0.046, 0.2418, 0.573], ["O", "8c", 0.0743, 0.3206, 0.4465], ["O", "8c", 0.1595, 0.3952, 0.2864], ["O", "8c", 0.1619, 0.3727, 0.7501], ["O", "8c", 0.1861, 0.2106, 0.3312]], "relaxed_in": "r²SCAN+rVV10", "before_relaxation": {"source": "a measured one from the Crystallography Open Database", "space_group": "C222_1", "cell": {"a": 6.86, "b": 30.326, "c": 7.427}, "sites": [["Na", "4b", 0, 0.1429, 0.25], ["Yb", "4b", 0, 0.6968, 0.25], ["H", "8c", 0.098, 0.1163, 0.6], ["H", "8c", 0.113, 0.1, 0.925], ["H", "8c", 0.116, 0.3433, 0.402], ["H", "8c", 0.2078, 0.0498, 0.251], ["H", "8c", 0.2087, 0.0259, 0.7581], ["H", "8c", 0.214, 0.2911, 0.251], ["C", "4b", 0, 0.4163, 0.25], ["C", "4b", 0, 0.4659, 0.25], ["C", "4b", 0, 0.558, 0.25], ["C", "4b", 0, 0.6071, 0.25], ["C", "8c", 0.0895, 0.2874, 0.3135], ["C", "8c", 0.1111, 0.2436, 0.4131], ["C", "8c", 0.1743, 0.4653, 0.749], ["C", "8c", 0.1737, 0.4893, 0.254], ["O", "8c", 0.0092, 0.1035, 0.5153], ["O", "8c", 0.0483, 0.242, 0.5698], ["O", "8c", 0.0698, 0.3207, 0.4485], ["O", "8c", 0.1532, 0.3964, 0.2959], ["O", "8c", 0.158, 0.3717, 0.7584], ["O", "8c", 0.1901, 0.2118, 0.329]]}}, "measured": ["Measured at an unlisted temperature: a = 6.860 Å, b = 30.326 Å and c = 7.427 Å (Inorganic Chemistry, 2012; COD 4328209). The relaxed volume is 3.0% smaller. In the measured cell, the relaxed fractional coordinates put every atom but H within 0.09 Å of its measured place, and every H within 0.42 Å. A measured place of H is often rough, above all where it was found with X-rays, which hardly see H and put it too near the atom that it is bonded to."], "notes_on_the_results": {"notes": ["DFT reaches this structure both by itself and after a learned potential has taken the relaxation's first steps. No distortion of lower symmetry was looked for, except any that an order of spins or orbitals brings, so the crystal may be unstable against one.", "The lowest orders that were compared lie within 1 meV per magnetic atom of each other, so in this method the crystal would order only below about 10 K, if at all, unless other pairs of spins couple more strongly.", "Through its 6 O, Na shares edges with 2 Yb. Through its 8 O, Yb shares edges with 2 Na. That count leaves out C.", "The strongest bonds, judged by their lengths, form layers, and the shortest contact between those is H–O at 1.60 Å. Between atoms other than H it is O–O at 2.61 Å.", "The formation energy is relative to bcc Na, fcc Yb, H₂ molecules, graphite and O₂ molecules.", "The magnetic order is undecided, since the lowest states are too close to rank with confidence.", "The band gap is direct, at the zone-boundary point k = (0, 1, 0). Both edges of the gap belong to the minority spin. Here k is in the reciprocal axes of the conventional cell."]}, "run_times": {"relaxation_and_ground_state": ["The learned potential PET-MAD, first guess at the structure, which DFT may not use (76 atoms): 36 s on 4 vCPUs (AMD EPYC).", "r²SCAN+rVV10 single point, 16 runs: from 17 s (76 atoms, 20 k-points, light settings) to 1.7 min (76 atoms, 72 k-points, spin-polarised) on 16 vCPUs, summing to 15 min.", "r²SCAN+rVV10 relaxation, 4 runs (76 atoms, spin-polarised): from 80 s (15 k-points, 11 steps) to 3.6 min (48 k-points, 12 steps) on 16 vCPUs (AMD EPYC), summing to 8.1 min.", "r²SCAN+rVV10 single point with band energies, 3 runs (76 atoms, spin-polarised): from 48 s (20 k-points, bands at 11 k-points) to 2.1 min (60 k-points, bands at 43 k-points) on 16 vCPUs (AMD EPYC), summing to 4.1 min.", "r²SCAN+rVV10+SOC single point with band energies (76 atoms, 20 k-points, bands at 11 k-points): 1.9 min on 16 vCPUs (AMD EPYC).", "Together these used 7.8 vCPU-hours."]}}